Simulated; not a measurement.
{"formula": "Rb2Li2SiO4", "space_group": "P-1", "property": "point defect", "of": {"defect": "Ce on Li's site", "site_is_one_of": [["Li", "2i", 0.1971, 0.593, 0.4197], ["Li", "2i", 0.4287, 0.1857, 0.4387]]}, "method": {"name": "HSE06 supercell at one k-point, with the atoms held where r²SCAN left them after a search in PBEsol, and corrected for its size", "program": "VASP 6.6.1, with our DFT code for the band gap and the permittivities, and pydefect 0.10.1 for the correction", "known_error": "Levels of a 4f shell weren't checked against measurement, but in r²SCAN Eu's lay 1.1 and 2.9 eV nearer the valence band, in two crystals, than an empirical model of spectra puts them."}, "notes": ["Charges from +3 to −1 were calculated, in a supercell of 72 atoms whose images lie 10.3 Å apart. There, at one mean-value k-point, away from Γ, VASP relaxed 24 defect structures with PBEsol, and then, with r²SCAN, the best at each charge that the defect held. A relaxation stops, often at its first step in the second functional, once it is predicted to gain under 4 meV more in the first or 8 meV in the second, and that gain is counted. One that runs out of steps may have up to 50 meV left. The size correction (after Kumagai and Oba) uses a static permittivity of 7.0 to 9.9 by axis.", "VASP then ran HSE06 on five of the defect's structures and on the perfect cell, with the atoms held. Those are the states that were stable in r²SCAN or might become so, with any other spin that lay lowest in PBEsol but that neither of the two could hold, and the hybrid hasn't tested any other charge. The valence-band top is the perfect cell's highest level, moved by r²SCAN's step from its k-point to the true top, and the gap of 5.7 eV is HSE06's by our DFT code.", "Each charge's spin was chosen at a k-point that splits degenerate levels, and in PBEsol unless another came close there, so a higher one may be the true one. Only the nearest neighbours are listed, so longer bonds may be left out.", "The remaining notes are on the crystal's structure and ground state.", "The gap in r²SCAN is typically 20 to 30% too narrow, by our tests."], "caution": "Some of these results are doubtful; see the notes after them.", "structure": {"cell": {"a": 5.458, "b": 5.634, "c": 8.672, "alpha": 83.65, "beta": 74.92, "gamma": 85.94}, "sites": [["Rb", "2i", 0.025, 0.1521, 0.2651], ["Rb", "2i", 0.2911, 0.7256, 0.0205], ["Li", "2i", 0.1971, 0.593, 0.4197], ["Li", "2i", 0.4287, 0.1857, 0.4387], ["Si", "2i", 0.3535, 0.3137, 0.72], ["O", "2i", 0.1398, 0.3581, 0.6128], ["O", "2i", 0.2298, 0.2057, 0.9023], ["O", "2i", 0.4196, 0.8663, 0.3807], ["O", "2i", 0.4994, 0.5598, 0.7191]], "relaxed_in": "r²SCAN", "starting_structure": "a calculated one from the Materials Project"}, "values": {"host_band_gap_eV": 5.73, "stable_charges": [3, 2, 1, 0], "transition_levels": [{"charges": "+3/+2", "above_valence_band_eV": 0.16, "below_conduction_band_eV": 5.57}, {"charges": "+2/+1", "above_valence_band_eV": 4.15, "below_conduction_band_eV": 1.58}, {"charges": "+1/0", "above_valence_band_eV": 5.09, "below_conduction_band_eV": 0.64}]}, "ground_state": {"method": "r²SCAN", "program": "our DFT code", "energy_above_hull_meV_per_atom": 0, "magnetic_order": "none"}, "notes_on_the_results": {"notes": ["As the Fermi level rises through the gap, the defect's charge goes from +3 to +2, then +1, then 0. (+3/+2) lies 0.16 eV above the valence-band top and 5.57 eV below the conduction-band bottom. (+2/+1) lies 4.15 eV above the valence-band top and 1.58 eV below the conduction-band bottom. (+1/0) lies 5.09 eV above the valence-band top and 0.64 eV below the conduction-band bottom. No negative state was found to be stable in the gap (though the crossing (0/−1) lies only 0.10 eV inside the conduction band).", "Counting from the valence-band top, the study from r²SCAN's energies, in the same gap, has (+3/+2) at 0.66 eV; (+2/+1) at 4.06 eV; (+1/0) at 5.03 eV.", "At a charge of +3, it has 5 O at 2.12 to 2.30 Å, where Li had 4 O at 1.93 to 1.99 Å, and lies 0.7 Å off the site, and one Rb atom has moved 0.7 Å away from the defect's site. At a charge of +2, with one unpaired electron and 97% of the atoms' spin on one Ce, it has 5 O at 2.22 to 2.45 Å, where Li had 4 O at 1.93 to 1.99 Å, and lies 0.8 Å off the site, and one Rb atom has moved 0.8 Å away from the defect's site. At a charge of +1, with two unpaired electrons and 83% of the atoms' spin on one Ce, it has 5 O at 2.23 to 2.58 Å, where Li had 4 O at 1.93 to 1.99 Å, and lies 0.4 Å off the site. At a charge of 0, with three unpaired electrons and 73% of the atoms' spin on one Ce, it has 4 O at 2.25 to 2.46 Å, where Li had 4 O at 1.93 to 1.99 Å, and one O atom has moved 0.9 Å off its site.", "At a charge of +3, HSE06 leaves a force of 0.8 eV/Å, net of any in the perfect cell, on an atom, so that state might gain up to some tenths of an eV by relaxing.", "It didn't settle on every site, so a lower one may have been missed. Where Ce has a partly filled d or f shell, its levels are less sure, since its structures and spins come from semilocal functionals, and a hybrid too can misplace such a shell. Spin–orbit coupling is left out, though it is strong in the f shell of Ce. That near the valence-band top, and at so high a charge, (+3/+2) may not lie in the gap at all, given the error of the correction for the cell's size.", "In r²SCAN another spin lay about as low at a charge of 0. The hybrid may not have been run with that spin, so such a charge may be more stable than it seems here.", "In the study in r²SCAN, the last hole at a charge of +3 is bound hardly more deeply, if at all, than one that traps itself in the perfect crystal, which gains 0.89 eV with its self-interaction avoided. So it may belong or pass to the host, and that charge may not be stable. HSE06 often makes so wide a gap too narrow, by a few tenths of an eV or, in the widest, by over 2 eV, so levels may lie further from one edge or both than is given, and one just inside the true gap may be missed."]}, "run_times": {"this_property": ["Our DFT code, r²SCAN single point (18 atoms, 36 k-points): 9 s on 4 vCPUs (Intel Xeon).", "Our DFT code, HSE06 single point with band energies (18 atoms, 24 k-points, bands at 1 k-point): 49 s on 16 vCPUs (AMD EPYC).", "Our DFT code, r²SCAN single point with band energies (18 atoms, 84 k-points, bands at 4 k-points): 8 s on 16 vCPUs (Intel Xeon).", "Our DFT code, r²SCAN DFPT Γ-point phonons, permittivity and Born charges with their ground state (18 atoms, 36 k-points, further k-points of its own for the field's response): 1.7 min on 4 vCPUs (Intel Xeon 6975P-C).", "pydefect, finite-size charge corrections, 27 runs: 2 to 3 s each on 4 vCPUs, summing to 68 s.", "Its runs, timed or not, include those on the perfect crystal, and the semilocal search for the defect's structures."]}}